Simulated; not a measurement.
{"formula": "Hf3RhPd2Al3", "space_group": "P-62m", "property": "optical response and colour of a metal", "method": {"name": "r²SCAN", "program": "dft", "known_error": "In our tests on 21 metals, its reflectance near 633 nm missed the measured one by 4 percentage points in the median, but by 19 to 28 in copper, TiN and AuAl₂, and in an earlier test by 38 in VN."}, "notes": ["The spectrum is that of independent particles, without local fields or spin–orbit coupling. The free electrons' damping isn't calculated, but taken as 0.1 eV. The transitions between bands are smeared by 0.1 eV, and their lifetimes, which would smooth peaks and dips, are left out.", "A reflectance is a flat surface's at normal incidence, and the colour is that of its mirror reflection in daylight. They and ε are means over polarisations. The film is free-standing and has that mean ε, and the sunlight is AM1.5G. The sphere is far smaller than the wavelength, and a value for a range is a mean over photon energy.", "The lowest plasmon is taken as the first energy at which ε₁ rises through zero with an ε₂ under 2, or under 5 if that zero is sharp. The strongest peak of energy loss can lie far higher. Over 8 eV ε₁ often grazes zero, so the plasmon can be many eV wide, and another zero could have counted. Its energy hasn't been tested against measurement."], "values": {"unscreened_plasma_energy_of_free_electrons_eV": 3.23, "least_unscreened_plasma_energy_over_polarisations_eV": 1.73, "polarisation_of_plasmon_and_onset": "along c", "lowest_plasmon_eV": 16.79, "interband_onset_eV": null, "reflectance_percent": {"450 nm": 53, "550 nm": 56, "633 nm": 58, "650 nm": 57}, "permittivity_at_633_nm": {"ε1": 5.8, "ε2": 31}, "interband_ε2": {"0.5 eV": 23, "0.75 eV": 43, "1 eV": 20, "1.25 eV": 18, "1.5 eV": 22, "2 eV": 30, "3 eV": 13, "5 eV": 11}, "colour_CIELAB": {"L*": 80, "a*": 1, "b*": 4, "C*": 4}, "sunlight_absorbed_by_an_opaque_piece_percent": 46, "daylight_through_a_10_nm_film_percent": 18, "width_of_hyperbolic_range_eV": 0.21, "absorption_of_a_small_sphere_in_water_um2_per_um3": {"400 to 700 nm": 13, "700 to 1350 nm": 4.5}, "mean_interband_ε2_from_800_to_2500_nm": 26}, "structure": {"cell": {"a": 7.146, "c": 3.494}, "sites": [["Hf", "3f", 0.3997, 0, 0], ["Rh", "1a", 0, 0, 0], ["Pd", "2d", "1/3", "2/3", 0.5], ["Al", "3g", 0.7436, 0, 0.5]], "relaxed_in": "r²SCAN", "starting_structure": "a calculated one from the Open Quantum Materials Database"}, "ground_state": {"method": "r²SCAN", "program": "dft", "energy_above_hull_meV_per_atom": 22, "magnetic_order": "none"}, "notes_on_the_results": {"notes": ["The free electrons' plasma energy is 3.23 eV (1.7 across c and 5.0 along c). The plasmon is given for light polarised along c, where the crystal conducts best. That polarisation's ε₁ first rises through zero at 1.09 eV, but with an ε₂ of 17 that is too damped to count as a plasmon. The lowest zero that is sharp, or has little loss, is the plasmon at 16.79 eV.", "Up to 8 eV, the mean ε₂ of the transitions between bands has local peaks of 43 at 0.7 eV and 31 at 1.9 eV. For light polarised along c, the ε₂ of the transitions between bands is already over 1 at 0.3 eV, the lowest energy that is looked at, so no onset is given. A clear window, in which it stays under 1 just above the plasmon, is looked for only where the plasmon lies under 5 eV.", "The absorption of a small sphere of it in water has no strong, clear peak between 0.5 and 5 eV, but rises to 45 μm² per μm³ by 5 eV. The sphere's plasmon needs ε₁ near −3.5 and a small ε₂.", "From 0.37 eV to 0.58 eV the crystal is hyperbolic: ε₁ is negative for one polarisation and positive for another, and in both larger in size than ε₂. The loss matters least at 0.46 eV, where ε is 40 + 29i across c and −98 + 34i along c. Its lower end is set by the positive ε₁, and just beyond it ε is 26 + 28i across c. Its upper end is set by the positive ε₁, and just beyond it ε is 43 + 45i across c."]}, "run_times": {"this_property": ["r²SCAN single point with independent-particle optics (9 atoms, 468 k-points, 149 bands, k·p interpolation between the k-points): 54 s on 4 vCPUs (AMD EPYC)."]}}